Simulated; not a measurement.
{"subject": "A step of wet etching: the Al–N bond of Al(OH)₂(H₂O)–NHAl(OH)₂(H₂O), attacked in water by HF₂⁻, with 3 further water molecules", "context": "The cluster is a free molecule that stands for one site of AlN, with no lattice to hold it. A metal starts with at most four neighbours here, fewer than it has in many solids, and so may react far more easily than its film. Its levels include its uptake of water, which is taken to be fast, so they aren't like for like with a nonmetal's. It can take up only the case's own few waters, which it shares with any second metal, so it may still have too few. The etchant is met in buffered and dilute HF. Clusters and etchants are crossed systematically, so this needn't be a workable etch, and one step's rate isn't a film's etch rate.", "cluster_smiles": "[OH][Al]([OH])(<-[OH2])[NH:2][Al:1]([OH])([OH])<-[OH2]", "etchant_smiles": "[F-:3].F", "numbered_atoms": "1 is the centre, 2 leaves it, and 3 or an atom like it attacks. Protons on N, O, S and halogens are free to move, so the names are of the starting forms.", "total_charge": -1, "method": {"search": "A learned potential (OrbMol-v2), with a correction for the solvent that we fitted to DFT, searched at random for the complexes, intermediates and saddles, with protons passing directly or by way of the other molecules. It kept only paths on which the named etchant breaks the named bond, though a water may bind the centre too, and which leave the cluster's other bonds whole. So an attack by another of the molecules, on another bond or on a capping group may be faster. It also left out structures with a further bridge to a metal, which can be much lower. Most of that search ran on a quicker network that we taught to copy the potential, which then refined the lowest. A second search tried more of the waters on each metal, and other ways of sharing them and their protons, at the minima and saddles of the likelier paths, and a third did so again at those that then seemed to decide the barrier. DFT converged those that seemed clearly lower, and ωB97M-V chose among them. B3LYP-D4 binds each of a metal's ligands about 10 kJ/mol more weakly than ωB97M-V. That, and its liking for H₃O⁺, were then allowed for in choosing those forms, the paths and the side wells. All structures are closed shells, so no path by way of radicals, or of the solid's own electrons and holes, was searched.", "structures_and_vibrations": "B3LYP-D4 in PySCF, in a C-PCM continuum of water with SMD's radii (but at least 2 Å for metals), then converged the lowest candidates, followed each saddle downhill to both its ends by relaxations in short steps, and gave the vibrations, by differences of its forces. Its basis is def2-SVP on H to F, and def2-TZVP on heavier atoms without the main groups' f functions, with diffuse functions on N, chalcogens and halogens. Every structure, vibration and energy here is from DFT or beyond. ", "energies": "Final energies are single points by PySCF, in the def2-TZVPD basis with density fitting, in SMD's continuum of water at 25 °C, with SMD18's radii for Br and I and at least 2 Å for each metal. Elements past Kr have def2's scalar-relativistic core potentials, and there is no other relativity, no spin–orbit coupling and no counterpoise correction. The second continuum is C-PCM, with 1.2 times the van der Waals radii (1.32 Å for H, and at least 2.4 Å for metals) and no surface tensions. The values in a vacuum are on the same structures. There most ions with two or more negative charges don't bind their last electrons, which only the basis holds in. CCSD(T) is a composite estimate of its basis limit in a vacuum, with ωB97M-V's solvation energy added: Hartree–Fock in quadruple zeta, MP2's correlation extrapolated from triple and quadruple zeta (both by PySCF), and Psi4's DLPNO-CCSD(T) less its local MP2 in triple zeta, with its normal cut-offs, but for a tight one on pairs and looser ones on triples. The bases are jun-cc-pV(n+d)Z for H, B to F and Al to Cl, cc-pwCVnZ for the d block, and aug-cc-pwCVnZ less its highest diffuse shell for the heavier p block, with core potentials from Cu on. The d block's outer cores and the heavier p block's d shells are correlated, and other cores are frozen. On 14 small reactions of ours, the local approximation was 0.014 eV (0.6% of their mean size) from canonical CCSD(T) on average, and at most 0.04 eV (3%), and bound every complex a little too weakly.", "charges_and_bond_orders": "Charges, Wiberg's bond orders (both in intrinsic atomic orbitals) and frontier levels are ωB97M-V's in SMD. Atoms are numbered by their lines in that point's own structure, and angles are in degrees.", "free_energies": "A free energy adds to each method's energy the zero-point and thermal terms of a rigid rotor and harmonic oscillator, with Grimme's free-rotor entropy for soft modes, at 1 mol/L. Each state is the lowest arrangement that was found for it, with no symmetry number or entropy of conformers, so values are for one bond. Changes of conformer and of hydrogen bonds, the moves of protons away from an intermediate's centre or within the reactants' and products' complexes, and a metal's uptake of water are all taken to be fast.", "barriers_and_rates": "The barrier is the largest rise in free energy along the path, from the separate reactants, their complex, or any intermediate that is reached before that rise's top. B3LYP-D4, with estimated thermal terms, judges which minima off the path are so reached. But where such a minimum seemed deep enough to raise the barrier, and its way in lay within about 30 kJ/mol of that top, ωB97M-V at 25 °C settles it for all methods. Every method's barrier is along the path that is lowest by ωB97M-V, which needn't be its own lowest. Rates are Eyring's, with no tunnelling or recrossing. The continuum is that of pure water at 25 °C at every temperature, which is a rough stand-in for a hot or concentrated bath, and its own entropy is counted in the energy. Bringing molecules together costs a gas's entropy here, so a barrier from the separate reactants probably grows too fast with temperature, by roughly 15 kJ/mol in 100 K, and these rates give no reliable activation energy."}, "known_errors": "These calculations missed their check against measurements, in every method. On 31 measured rates of molecules in water, ωB97M-V's barriers are 13 kJ/mol (17%) off on average, which is over a hundredfold in rate. It orders 49 of 53 clearly different pairs of molecules' rates rightly, but its differences are about as far off as the measured ones are large. Against 19 etch rates of Si, Ge and their compounds, each taken as one site's barrier, it's 27 kJ/mol (30%) off, and orders only 16 of 21 clear pairs rightly, so it doesn't predict selectivities. Its 22 activation energies are 30 kJ/mol (51%) too low on average. No molecule tested an oxidation, fluoride's attack on Si, or any bond of Si or Ge but Si–O, and nothing tested HfO₂, ZrO₂, a low-k film or any III–V compound but AlN. For metals, ωB97M-V's barriers are 15 kJ/mol (29%) too low on average for eight exchanges on dissolved Al and Ga. Against nine etch rates of metals' oxides they are 44 (54%) too low, and order only 8 of 14 clear pairs rightly. In our own tests, three new searches in place of the one, with an earlier and less thorough way of following them up, moved 102 barriers by 4 kJ/mol (6%) on average, 13 of them by over 10, and by at most 26. Converging and vibrating the structures again in a triple-zeta basis on every atom moved 21 smaller cases' barriers by 1.2 kJ/mol (1.4%) on average, and by at most 4. The forces leave out the grid's response. Adding it, on a finer grid, moved 34 structures' free energies by 0.3 kJ/mol on average (0.4% of a typical barrier), and by at most 3.", "separate_reactants": {"about": "The zero of every level is the cluster alone at 1 mol/L, and the etchant together with its waters at 1 mol/L, each in the continuum. The cluster's form has NH₂(Al)(Al) and OH(Al) in place of the named form's NH(Al)(Al) and OH₂(Al), since none was found that is clearly lower by ωB97M-V. Its metal has taken up no more water there, so the other levels include any that it then binds. The etchant's waters are arranged as in a further search, for forms with fewer hydrogen bonds, whose softer vibrations lower the free energy. ", "cluster": {"centre": "Al6", "centre's_charge": 1.55, "centre's_neighbours": [{"atoms": "Al6–N5", "group": "NH₂(Al), which leaves", "length_ang": 1.929, "bond_order": 0.43, "charge": -1.07, "hydrogen_bonds_accepted": 0}, {"atoms": "Al6–O7", "group": "OH", "length_ang": 1.746, "bond_order": 0.65, "charge": -0.99, "hydrogen_bonds_accepted": 0, "angle_from_the_leaving_atom": 110}, {"atoms": "Al6–O8", "group": "OH", "length_ang": 1.745, "bond_order": 0.66, "charge": -0.99, "hydrogen_bonds_accepted": 0, "angle_from_the_leaving_atom": 112}, {"atoms": "Al6–O9", "group": "OH", "length_ang": 1.787, "bond_order": 0.53, "charge": -0.9, "hydrogen_bonds_accepted": 1, "angle_from_the_leaving_atom": 99}], "highest_filled_eV": -10.821, "lowest_empty_eV": 0.446}, "etchant_with_its_waters": {"molecules": "HF₂⁻ + 3 H₂O", "highest_filled_eV": -11.33, "imaginary_modes_counted_as_real_per_cm": ["52i"]}}, "mechanism": "binding first: the metal takes a new group, beside its waters or in place of one, and the bond breaks afterwards", "lowest_path_found": [{"point": "the reactants' complex", "molecules": "Al₂H₁₀NO₆⁺ + 2 F⁻ + 3 H₂O", "free_energy_at_25_C_kJ_per_mol": {"ωB97M-V": 8.7, "PBE0-D3(BJ)": -2.2, "r²SCAN-D4": -9.4, "LC-ωPBE-D3(BJ)": 9.3, "CCSD(T)": 19.0, "ωB97M-V in C-PCM": 4.5}, "energy_without_thermal_terms_by_ωB97M-V_kJ_per_mol": -85.3, "centre": "Al6", "centre's_charge": 1.56, "centre's_neighbours": [{"atoms": "Al6–N5", "group": "NH₂(Al), which leaves", "length_ang": 1.907, "bond_order": 0.46, "charge": -1.06, "hydrogen_bonds_accepted": 0}, {"atoms": "Al6–O7", "group": "OH₂", "length_ang": 1.809, "bond_order": 0.47, "charge": -0.8, "hydrogen_bonds_accepted": 0, "angle_from_the_leaving_atom": 107}, {"atoms": "Al6–O8", "group": "OH", "length_ang": 1.748, "bond_order": 0.64, "charge": -0.95, "hydrogen_bonds_accepted": 1, "angle_from_the_leaving_atom": 112}, {"atoms": "Al6–O9", "group": "OH", "length_ang": 1.746, "bond_order": 0.64, "charge": -0.93, "hydrogen_bonds_accepted": 1, "angle_from_the_leaving_atom": 104}]}, {"point": "saddle 1", "what": "Between the two ends of its descents, Al6–F10 forms.", "unstable_mode_per_cm": "112i", "that_mode_mostly_changes": ["Al6–F10"], "free_energy_at_25_C_kJ_per_mol": {"ωB97M-V": 24.1, "PBE0-D3(BJ)": 32.8, "r²SCAN-D4": 11.7, "LC-ωPBE-D3(BJ)": 29.8, "CCSD(T)": 38.5, "ωB97M-V in C-PCM": 12.4}, "energy_without_thermal_terms_by_ωB97M-V_kJ_per_mol": -82.5, "centre": "Al6", "centre's_charge": 1.48, "centre's_neighbours": [{"atoms": "Al6–N5", "group": "NH₂(Al), which leaves", "length_ang": 1.91, "bond_order": 0.47, "charge": -1.04, "hydrogen_bonds_accepted": 0}, {"atoms": "Al6–O7", "group": "OH", "length_ang": 1.797, "bond_order": 0.52, "charge": -0.93, "hydrogen_bonds_accepted": 1, "angle_from_the_leaving_atom": 112}, {"atoms": "Al6–O8", "group": "OH", "length_ang": 1.764, "bond_order": 0.64, "charge": -0.99, "hydrogen_bonds_accepted": 0, "angle_from_the_leaving_atom": 117}, {"atoms": "Al6–O9", "group": "OH", "length_ang": 1.788, "bond_order": 0.56, "charge": -0.96, "hydrogen_bonds_accepted": 1, "angle_from_the_leaving_atom": 99}, {"atoms": "Al6–F10", "group": "F", "length_ang": 2.528, "bond_order": 0.15, "charge": -0.69, "hydrogen_bonds_accepted": 1, "angle_from_the_leaving_atom": 79}]}, {"point": "intermediate 1", "what": "an intermediate with the bond whole, and a new group other than water on the metal", "molecules": "Al₂H₁₂NO₇F + F⁻ + 2 H₂O", "free_energy_at_25_C_kJ_per_mol": {"ωB97M-V": -31.4, "PBE0-D3(BJ)": -21.6, "r²SCAN-D4": -40.0, "LC-ωPBE-D3(BJ)": -21.3, "CCSD(T)": -24.6, "ωB97M-V in C-PCM": -41.6}, "energy_without_thermal_terms_by_ωB97M-V_kJ_per_mol": -140.0, "centre": "Al6", "centre's_charge": 1.46, "centre's_neighbours": [{"atoms": "Al6–N5", "group": "NH₂(Al), which leaves", "length_ang": 2.024, "bond_order": 0.39, "charge": -1.04, "hydrogen_bonds_accepted": 0}, {"atoms": "Al6–O7", "group": "OH₂", "length_ang": 2.022, "bond_order": 0.32, "charge": -0.72, "hydrogen_bonds_accepted": 0, "angle_from_the_leaving_atom": 88}, {"atoms": "Al6–O8", "group": "OH₂", "length_ang": 1.99, "bond_order": 0.33, "charge": -0.74, "hydrogen_bonds_accepted": 0, "angle_from_the_leaving_atom": 89}, {"atoms": "Al6–O9", "group": "OH₂", "length_ang": 1.98, "bond_order": 0.34, "charge": -0.72, "hydrogen_bonds_accepted": 0, "angle_from_the_leaving_atom": 88}, {"atoms": "Al6–F11", "group": "F", "length_ang": 1.779, "bond_order": 0.47, "charge": -0.7, "hydrogen_bonds_accepted": 0, "angle_from_the_leaving_atom": 91}, {"atoms": "Al6–O13", "group": "OH", "length_ang": 1.835, "bond_order": 0.52, "charge": -0.96, "hydrogen_bonds_accepted": 1, "angle_from_the_leaving_atom": 174}]}, {"point": "saddle 2", "what": "Between the two ends of its descents, Al6–F10 forms.", "unstable_mode_per_cm": "107i", "that_mode_mostly_changes": ["Al6–F10"], "free_energy_at_25_C_kJ_per_mol": {"ωB97M-V": -12.2, "PBE0-D3(BJ)": -6.9, "r²SCAN-D4": -23.0, "LC-ωPBE-D3(BJ)": -1.1, "CCSD(T)": -5.3, "ωB97M-V in C-PCM": -21.3}, "energy_without_thermal_terms_by_ωB97M-V_kJ_per_mol": -118.7, "centre": "Al6", "centre's_charge": 1.51, "centre's_neighbours": [{"atoms": "Al6–N5", "group": "NH₂(Al), which leaves", "length_ang": 1.918, "bond_order": 0.45, "charge": -1.05, "hydrogen_bonds_accepted": 0}, {"atoms": "Al6–O7", "group": "OH", "length_ang": 1.75, "bond_order": 0.66, "charge": -1.0, "hydrogen_bonds_accepted": 0, "angle_from_the_leaving_atom": 112}, {"atoms": "Al6–O8", "group": "OH", "length_ang": 1.764, "bond_order": 0.58, "charge": -0.95, "hydrogen_bonds_accepted": 1, "angle_from_the_leaving_atom": 119}, {"atoms": "Al6–F10", "group": "F", "length_ang": 2.629, "bond_order": 0.12, "charge": -0.66, "hydrogen_bonds_accepted": 2, "angle_from_the_leaving_atom": 79}, {"atoms": "Al6–F11", "group": "F", "length_ang": 1.751, "bond_order": 0.48, "charge": -0.65, "hydrogen_bonds_accepted": 1, "angle_from_the_leaving_atom": 100}]}, {"point": "intermediate 2", "what": "an intermediate with the bond whole, and a new group other than water on the metal", "molecules": "Al₂H₈NO₅F₂⁻ + 4 H₂O", "free_energy_at_25_C_kJ_per_mol": {"ωB97M-V": -56.0, "PBE0-D3(BJ)": -51.8, "r²SCAN-D4": -64.3, "LC-ωPBE-D3(BJ)": -43.4, "CCSD(T)": -54.5, "ωB97M-V in C-PCM": -67.6}, "energy_without_thermal_terms_by_ωB97M-V_kJ_per_mol": -162.2, "centre": "Al6", "centre's_charge": 1.53, "centre's_neighbours": [{"atoms": "Al6–N5", "group": "NH₂(Al), which leaves", "length_ang": 1.941, "bond_order": 0.44, "charge": -1.05, "hydrogen_bonds_accepted": 0}, {"atoms": "Al6–O7", "group": "OH₂", "length_ang": 1.995, "bond_order": 0.33, "charge": -0.74, "hydrogen_bonds_accepted": 0, "angle_from_the_leaving_atom": 90}, {"atoms": "Al6–O8", "group": "OH", "length_ang": 1.794, "bond_order": 0.56, "charge": -0.93, "hydrogen_bonds_accepted": 1, "angle_from_the_leaving_atom": 126}, {"atoms": "Al6–F10", "group": "F", "length_ang": 1.81, "bond_order": 0.43, "charge": -0.67, "hydrogen_bonds_accepted": 1, "angle_from_the_leaving_atom": 91}, {"atoms": "Al6–F11", "group": "F", "length_ang": 1.737, "bond_order": 0.53, "charge": -0.68, "hydrogen_bonds_accepted": 0, "angle_from_the_leaving_atom": 112}]}, {"point": "saddle 3", "what": "Between the two ends of its descents, Al6–N5 breaks.", "unstable_mode_per_cm": "91i", "that_mode_mostly_changes": ["N5–Al6"], "free_energy_at_25_C_kJ_per_mol": {"ωB97M-V": -13.2, "PBE0-D3(BJ)": -11.1, "r²SCAN-D4": -21.6, "LC-ωPBE-D3(BJ)": 2.6, "CCSD(T)": -13.9, "ωB97M-V in C-PCM": -34.3}, "energy_without_thermal_terms_by_ωB97M-V_kJ_per_mol": -106.2, "centre": "Al6", "centre's_charge": 1.58, "centre's_neighbours": [{"atoms": "Al6–N5", "group": "NH₂(Al), which leaves", "length_ang": 3.075, "bond_order": 0.09, "charge": -1.08, "hydrogen_bonds_accepted": 0}, {"atoms": "Al6–O7", "group": "OH", "length_ang": 1.778, "bond_order": 0.54, "charge": -0.89, "hydrogen_bonds_accepted": 2, "angle_from_the_leaving_atom": 78}, {"atoms": "Al6–O8", "group": "OH", "length_ang": 1.76, "bond_order": 0.59, "charge": -0.94, "hydrogen_bonds_accepted": 1, "angle_from_the_leaving_atom": 77}, {"atoms": "Al6–F10", "group": "F", "length_ang": 1.729, "bond_order": 0.53, "charge": -0.68, "hydrogen_bonds_accepted": 0, "angle_from_the_leaving_atom": 175}, {"atoms": "Al6–F11", "group": "F", "length_ang": 1.72, "bond_order": 0.52, "charge": -0.64, "hydrogen_bonds_accepted": 1, "angle_from_the_leaving_atom": 74}]}, {"point": "the products' complex", "molecules": "AlH₈NO₄ + AlH₂O₂F₂⁻ + 3 H₂O", "free_energy_at_25_C_kJ_per_mol": {"ωB97M-V": -108.3, "PBE0-D3(BJ)": -98.7, "r²SCAN-D4": -114.5, "LC-ωPBE-D3(BJ)": -94.8, "CCSD(T)": -114.1, "ωB97M-V in C-PCM": -122.1}, "energy_without_thermal_terms_by_ωB97M-V_kJ_per_mol": -199.6, "centre": "Al6", "centre's_charge": 1.61, "centre's_neighbours": [{"atoms": "Al6–N5", "group": "NH₃(Al), which leaves", "length_ang": 6.08, "bond_order": 0, "charge": -0.8, "hydrogen_bonds_accepted": 0}, {"atoms": "Al6–O7", "group": "OH", "length_ang": 1.757, "bond_order": 0.57, "charge": -0.93, "hydrogen_bonds_accepted": 2}, {"atoms": "Al6–O8", "group": "OH", "length_ang": 1.751, "bond_order": 0.58, "charge": -0.94, "hydrogen_bonds_accepted": 1}, {"atoms": "Al6–F10", "group": "F", "length_ang": 1.72, "bond_order": 0.52, "charge": -0.65, "hydrogen_bonds_accepted": 1}, {"atoms": "Al6–F11", "group": "F", "length_ang": 1.709, "bond_order": 0.55, "charge": -0.66, "hydrogen_bonds_accepted": 0}]}], "barrier": {"at_25_C_kJ_per_mol": {"ωB97M-V": 42.8, "PBE0-D3(BJ)": 40.6, "r²SCAN-D4": 42.6, "LC-ωPBE-D3(BJ)": 46.0, "CCSD(T)": 40.5, "ωB97M-V in C-PCM": 33.3}, "range_over_the_methods_kJ_per_mol": 12.7, "that_range_as_percent_of_ωB97M-V's_barrier": 30, "by_ωB97M-V_it_runs": "from intermediate 2 to saddle 3", "its_parts_by_ωB97M-V_kJ_per_mol": {"energy_in_a_vacuum": 24.0, "the_continuum": 31.9, "zero_point_energy": -10.7, "thermal_enthalpy": 1.4, "minus_T_times_entropy": -3.8}, "the_same_rise_by_the_structures'_B3LYP-D4_kJ_per_mol": 41.9}, "rates": [{"celsius": 25, "barrier_by_ωB97M-V_kJ_per_mol": 42.8, "log10_of_the_rate_per_second_with_1_mol_per_L_of_etchant": {"ωB97M-V": 5.3, "PBE0-D3(BJ)": 5.7, "r²SCAN-D4": 5.3, "LC-ωPBE-D3(BJ)": 4.7, "CCSD(T)": 5.7, "ωB97M-V in C-PCM": 7.0}}, {"celsius": 80, "barrier_by_ωB97M-V_kJ_per_mol": 42.3, "log10_of_the_rate_per_second_with_1_mol_per_L_of_etchant": {"ωB97M-V": 6.6, "PBE0-D3(BJ)": 5.7, "r²SCAN-D4": 6.6, "LC-ωPBE-D3(BJ)": 6.1, "CCSD(T)": 4.9, "ωB97M-V in C-PCM": 8.0}}], "net_reaction": {"about": "That bond's reaction with the neutral reagent, between separate molecules in the continuum with no explicit water, each at 1 mol/L but for water, which is pure. The form of [OH][Al]([OH])(<-[OH2])[NH][Al]([OH])([OH])<-[OH2] that is used has NH₂(Al)(Al) and OH(Al) in place of the named form's NH(Al)(Al) and OH₂(Al), since none was found that is clearly lower by ωB97M-V. The form of [NH2][Al]([OH])([OH])<-[OH2] that is used has NH₃(Al) and OH(Al) in place of the named form's NH₂(Al) and OH₂(Al), since none was found that is clearly lower by ωB97M-V. Against eight measured equilibria, ωB97M-V's net reactions are 28 kJ/mol (109%) too favourable for the four in which HF replaces a borate's OH, and 6 (47%) off on average for the rest. Against the NBS tables (Wagman et al., J. Phys. Chem. Ref. Data 11, Suppl. 2, 1982), ωB97M-V in SMD hydrates a lone HF 14 kJ/mol (43%) too weakly, and a water 4 kJ/mol (16%) too strongly, which by itself makes the side with HF too high.", "smiles": "F + [OH][Al]([OH])(<-[OH2])[NH][Al]([OH])([OH])<-[OH2] >> [NH2][Al]([OH])([OH])<-[OH2] + [OH][Al]([OH])(<-[OH2])[F]", "free_energy_at_25_C_kJ_per_mol": {"ωB97M-V": -92.0, "PBE0-D3(BJ)": -82.6, "r²SCAN-D4": -89.3, "LC-ωPBE-D3(BJ)": -86.6, "CCSD(T)": -95.7, "ωB97M-V in C-PCM": -84.1}, "energy_without_thermal_terms_by_ωB97M-V_kJ_per_mol": -79.5}, "other_saddles_or_held_points": {"about": "These are the structures' own B3LYP-D4 energies, with no thermal terms, above the reactants' complex. None is on the paths above.", "list": [{"between": ["the products' complex", "intermediate 1"], "is_a_saddle": true, "energy_kJ_per_mol": 30.4, "changing_bonds_ang": ["N–Al 3.45"]}]}, "starts_in_the_search": 9969, "series": ["M(OH)₂(H₂O)–NHM(OH)₂(H₂O), in which what changes is the element M", "Al(OH)₂(H₂O)–NHAl(OH)₂(H₂O) with each etchant"], "structures_ang": {"the separate cluster": ["O 1.614 1.136 1.628", "Al 1.517 0.508 0.015", "O 2.827 0.975 -1.020", "O 1.413 -1.341 0.063", "N -0.236 0.937 -0.591", "Al -1.730 -0.054 0.120", "O -2.126 0.526 1.719", "O -3.175 0.139 -0.840", "O -1.031 -1.698 0.063", "H 2.448 1.080 2.113", "H 1.915 -1.864 -0.584", "H -0.255 0.839 -1.614", "H 0.401 -1.661 0.070", "H -0.409 1.936 -0.425", "H -1.412 0.585 2.367", "H -3.188 -0.247 -1.725", "H -1.440 -2.419 0.561", "H 2.867 0.623 -1.920"], "the reactants' complex": ["O -1.050 2.262 -1.795", "Al 0.148 1.120 -1.221", "O 1.803 1.602 -1.344", "O -0.127 -0.439 -2.135", "N -0.353 0.748 0.586", "Al 0.186 -0.908 1.363", "O 1.717 -1.406 0.537", "O 0.678 -0.709 3.028", "O -1.126 -2.000 0.997", "F 3.421 0.316 0.399", "F 1.480 -2.232 -1.780", "O -3.468 1.159 -1.153", "O 2.687 1.269 2.791", "O -2.414 -1.401 -1.328", "H -1.019 2.554 -2.717", "H 2.446 1.173 -0.734", "H -1.032 -0.854 -1.933", "H 0.577 -1.211 -2.032", "H 0.003 1.513 1.172", "H 2.488 -0.685 0.491", "H 0.008 -0.458 3.678", "H -1.081 -2.924 1.276", "H -1.375 0.819 0.654", "H 1.641 -1.807 -0.409", "H -2.630 1.633 -1.395", "H -3.688 1.478 -0.265", "H 3.017 0.981 1.906", "H 1.983 0.612 2.988", "H -2.876 -0.542 -1.178", "H -2.045 -1.664 -0.446"], "saddle 1": ["O 0.760 2.188 1.309", "Al 0.047 1.022 -0.126", "O 0.347 2.572 -1.363", "O -1.696 1.471 0.132", "N 0.086 -0.541 1.102", "Al 0.139 -2.333 0.443", "O 0.328 -2.379 -1.343", "O 1.038 -3.517 1.392", "O -1.582 -2.768 0.658", "F 2.530 -1.609 0.060", "F 1.514 4.197 0.103", "O -0.518 0.009 -1.710", "O 1.874 0.608 -0.578", "O -3.330 -0.708 0.105", "H 0.145 2.390 2.032", "H -0.488 2.939 -1.693", "H -2.754 0.099 0.141", "H -1.883 2.085 0.852", "H -0.734 -0.453 1.708", "H 0.831 3.338 -0.885", "H 1.989 -3.348 1.325", "H -1.872 -3.602 0.266", "H 0.885 -0.410 1.729", "H 1.269 -2.325 -1.569", "H -1.482 -0.017 -1.825", "H -0.204 -0.967 -1.690", "H 2.218 -0.371 -0.323", "H 2.154 0.803 -1.484", "H -2.715 -1.459 0.291", "H 1.107 3.086 0.943"], "intermediate 1": ["O 0.728 0.692 -4.008", "Al 0.140 0.922 -2.377", "O -1.373 1.842 -2.418", "O 1.341 1.596 -1.256", "N -0.379 -0.637 -1.441", "Al -1.211 -0.596 0.403", "O 0.086 -2.057 0.926", "O 0.191 0.705 0.954", "O -2.348 0.904 -0.211", "F 1.973 -0.821 2.074", "F -2.397 -1.834 -0.070", "O 3.219 -0.274 -0.283", "O -1.855 -0.424 2.113", "O 0.039 -0.674 4.035", "H 1.608 0.309 -4.120", "H -1.366 2.784 -2.634", "H 0.897 -1.704 1.413", "H 1.688 2.489 -1.381", "H -1.037 -1.176 -2.013", "H -0.314 -2.720 1.510", "H 0.658 1.167 0.203", "H -2.065 1.399 -1.048", "H -2.554 1.566 0.467", "H 0.837 -0.747 3.472", "H 2.599 0.384 -0.666", "H 2.823 -0.498 0.589", "H 0.917 0.268 1.477", "H -2.591 -1.027 2.283", "H -0.694 -0.585 3.366", "H 0.436 -1.252 -1.361"], "saddle 2": ["O -1.089 -1.957 -0.938", "Al 0.336 -0.985 -1.374", "O -0.842 -0.010 -2.650", "O 1.475 -1.453 -2.641", "N 0.740 0.674 -0.452", "Al -0.139 1.308 1.130", "O 0.915 2.295 2.119", "O -1.315 0.256 1.919", "O -2.750 1.348 -1.486", "F 1.204 -0.745 2.075", "F -1.211 2.504 0.432", "O 3.152 0.640 3.053", "O -3.192 -0.723 0.220", "O 1.436 -1.952 -0.045", "H 2.466 0.027 2.667", "H -1.592 0.540 -2.244", "H 1.255 -1.212 -3.550", "H 2.374 -2.038 -0.274", "H 0.664 1.438 -1.132", "H -3.067 0.617 -0.892", "H 1.739 0.639 -0.220", "H -0.392 0.571 -3.284", "H 1.390 -1.501 0.886", "H -2.515 -1.253 -0.278", "H -0.905 -2.664 -0.305", "H 3.866 0.665 2.399", "H -2.623 -0.331 0.932", "H -0.849 -0.498 2.314", "H -2.243 1.919 -0.869", "H 1.714 1.880 2.488"], "intermediate 2": ["O 1.151 -1.853 -0.254", "Al 1.554 -0.210 -0.719", "O 0.736 0.380 -2.184", "O 3.286 -0.075 -0.975", "N 0.992 1.010 0.646", "Al -0.678 0.861 1.623", "O -1.668 1.417 -0.018", "O -1.779 -0.556 1.646", "O -1.903 -0.349 -2.038", "F 0.206 0.286 3.094", "F -1.145 2.371 2.343", "O 1.571 -2.004 2.480", "O -1.623 -2.395 -0.242", "O -0.309 2.867 -1.871", "H 0.215 -2.134 -0.293", "H 1.147 0.166 -3.033", "H 3.871 -0.515 -0.344", "H 0.160 2.015 -2.071", "H 1.031 1.944 0.223", "H -1.867 0.707 -0.691", "H 1.733 1.017 1.355", "H -1.889 -1.199 -1.544", "H 0.384 3.478 -1.578", "H 1.445 -1.998 1.500", "H -2.134 -3.184 -0.012", "H 1.098 -1.196 2.775", "H -1.748 -1.737 0.508", "H -1.658 -1.078 2.451", "H -0.949 -0.153 -2.213", "H -1.230 2.118 -0.567"], "saddle 3": ["O 0.561 0.023 -2.843", "Al 0.676 -0.792 -1.286", "O -1.092 -1.110 -0.764", "O 1.422 -2.389 -1.300", "N 1.364 0.339 -0.055", "Al -0.856 1.522 1.714", "O -1.721 1.218 0.190", "O -0.366 0.075 2.589", "O -0.804 2.321 -2.195", "F -2.030 2.299 2.717", "F 0.360 2.731 1.585", "O 1.463 -3.519 1.147", "O 1.092 3.854 -0.852", "O -1.003 -2.330 1.534", "H 0.141 -0.446 -3.577", "H -1.464 -0.220 -0.443", "H 1.080 -3.043 -1.926", "H -0.772 -1.475 1.988", "H 1.768 1.231 -0.328", "H -0.152 -2.828 1.489", "H -0.572 0.084 3.534", "H -2.672 1.402 0.232", "H -0.312 1.537 -2.542", "H 1.853 0.004 0.771", "H 1.469 -4.482 1.050", "H -1.125 -1.688 0.072", "H 0.912 3.503 0.041", "H 0.455 3.354 -1.416", "H -1.177 1.986 -1.346", "H 1.502 -3.159 0.219"], "the products' complex": ["O 0.887 1.072 -1.797", "Al -0.429 0.969 -0.595", "O -2.132 1.308 -1.058", "O -0.054 0.654 1.123", "N -0.186 2.973 -0.232", "Al 1.758 -2.594 1.250", "O 0.281 -2.080 2.051", "O 1.427 -2.414 -0.460", "O -2.509 3.341 -2.775", "F 3.095 -1.629 1.739", "F 2.179 -4.199 1.661", "O -0.691 -0.967 -1.023", "O -2.130 -2.267 0.867", "O 2.560 1.139 1.684", "H 1.102 0.257 -2.268", "H -2.646 0.548 -1.360", "H -0.037 -0.274 1.421", "H -1.753 3.312 -3.380", "H -0.821 3.315 0.494", "H 2.882 0.219 1.725", "H 0.762 3.194 0.086", "H -2.363 2.573 -2.154", "H 1.596 1.027 1.467", "H -0.359 3.549 -1.061", "H 0.147 -1.507 -0.892", "H 0.254 -2.089 3.017", "H -1.272 -2.292 1.369", "H -2.329 -3.190 0.650", "H 2.134 -2.526 -1.109", "H -1.352 -1.423 -0.439"]}, "run_times": ["search by a learned potential (OrbMol-v2) plus a model of solvation (30 atoms): 1,009 s on 32 vCPUs (AMD EPYC).", "convergence of saddles, with the descents to their ends, by B3LYP-D4 in C-PCM water, in PySCF, 6 runs (30 atoms): 546 to 837 s each on 16 vCPUs (AMD EPYC, Intel Xeon).", "relaxation of the lowest candidates by B3LYP-D4 in C-PCM water, in PySCF, 6 runs (30 atoms): 262 to 569 s each on 16 vCPUs (AMD EPYC).", "search by a learned potential (OrbMol-v2) plus a model of solvation, 10 runs (11 to 30 atoms): 48 to 1,822 s each on 16 vCPUs (AMD EPYC, Intel Xeon).", "vibrations by B3LYP-D4 in C-PCM water, in PySCF, 8 runs (30 atoms): 612 to 933 s each on 32 vCPUs (AMD EPYC, Intel Xeon).", "def2-TZVPD single points in PySCF, in four functionals in SMD water, and in ωB97M-V also in C-PCM and a vacuum, 12 runs (30 atoms): 719 to 1,094 s each on 8 vCPUs (AMD EPYC, Intel Xeon).", "relaxation of the lowest candidates by B3LYP-D4 in C-PCM water, in PySCF (18 atoms): 235 s on 8 vCPUs (Intel Xeon).", "vibrations by B3LYP-D4 in C-PCM water, in PySCF (18 atoms): 231 s on 16 vCPUs (AMD EPYC).", "relaxation of the lowest candidates by B3LYP-D4 in C-PCM water, in PySCF, 7 runs (2 to 12 atoms): 12 to 130 s each on 4 vCPUs (AMD EPYC, Intel Xeon).", "vibrations by B3LYP-D4 in C-PCM water, in PySCF, 6 runs (2 to 12 atoms): 7 to 189 s each on 4 vCPUs (AMD EPYC, Intel Xeon).", "def2-TZVPD single points in PySCF, in four functionals in SMD water, and in ωB97M-V also in C-PCM and a vacuum, 6 runs (2 to 18 atoms): 11 to 391 s each on 4 vCPUs (AMD EPYC, Intel Xeon).", "search by a learned potential (OrbMol-v2) plus a model of solvation, 2 runs (2 to 9 atoms): 11 to 191 s each on 4 vCPUs (AMD EPYC)."]}